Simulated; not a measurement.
{"formula": "Zr5Co2In4", "space_group": "Pbam", "property": "electric field gradients and quadrupole couplings", "method": {"name": "r²SCAN", "program": "dft", "known_error": "In our tests on 74 crystals, none a known magnet or with a U, 83 quadrupole couplings lay typically 10% from the measured ones, but small ones can be far off, and in four salts with nearly degenerate d orbitals Fe's Mössbauer splittings were mostly 1.6 to 3 times too large."}, "notes": ["The gradients are for atoms at rest. Vzz is the tensor's principal value of largest size. A coupling is the size of eQVzz/h, for the isotope's tabulated quadrupole moment Q (Stone, IAEA, INDC(NDS)-0833, 2021). A site's number counts its element's sites in the structure's order.", "Spin–orbit coupling is left out, which can move the gradients at and beside In. In our tests it moved some heavy elements' by next to nothing, and Bi's in Bi₂Se₃ by over half.", "The gradients are those of the magnetic state, whose order, uneven filling of the orbitals or slight distortion can give a site a gradient or an asymmetry that the structure's symmetry forbids. Where it makes a site's atoms differ, the largest is given. An NQR line leaves out the hyperfine field of that order, which would split it.", "The remaining notes are on the crystal's structure and ground state.", "r²SCAN can give a metal moments that are too large, or that the real one lacks, and can choose the wrong order."], "caution": "Some of these results are doubtful; see the notes after them.", "values": {"sites": {"Zr1": {"Vzz_1e21_V_per_m2": 6.24, "asymmetry": 0.04, "isotope": "91Zr", "quadrupole_coupling_size_MHz": 26.6, "highest_NQR_line_MHz": 7.96}, "Zr2": {"Vzz_1e21_V_per_m2": -3.1, "asymmetry": 0.37, "isotope": "91Zr", "quadrupole_coupling_size_MHz": 13.2, "highest_NQR_line_MHz": 3.85}, "Zr3": {"Vzz_1e21_V_per_m2": 10.2, "asymmetry": 0.01, "isotope": "91Zr", "quadrupole_coupling_size_MHz": 43.3, "highest_NQR_line_MHz": 13.0}, "Co": {"Vzz_1e21_V_per_m2": 5.22, "asymmetry": 0.15, "isotope": "59Co", "quadrupole_coupling_size_MHz": 53.0, "highest_NQR_line_MHz": 11.3}, "In1": {"Vzz_1e21_V_per_m2": -11.0, "asymmetry": 0.56, "Vzz_axis": "towards a neighbouring Co", "isotope": "115In", "quadrupole_coupling_size_MHz": 206, "highest_NQR_line_MHz": 33.4}, "In2": {"Vzz_1e21_V_per_m2": -10.3, "asymmetry": 0.23, "Vzz_axis": "towards a neighbouring Co", "isotope": "115In", "quadrupole_coupling_size_MHz": 192, "highest_NQR_line_MHz": 31.8}}}, "structure": {"cell": {"a": 7.537, "b": 17.292, "c": 3.336}, "sites": [["Zr", "2a", 0, 0, 0], ["Zr", "4g", 0.1386, 0.4163, 0], ["Zr", "4g", 0.2362, 0.722, 0], ["Co", "4h", 0.0508, 0.3053, 0.5], ["In", "4h", 0.0577, 0.8481, 0.5], ["In", "4h", 0.1952, 0.5679, 0.5]], "relaxed_in": "r²SCAN", "starting_structure": "a guess, made by putting other elements into another crystal's structure, and relaxing or resizing it with learned potentials"}, "ground_state": {"method": "r²SCAN", "program": "dft", "energy_above_hull_meV_per_atom": 0, "magnetic_order": "antiferromagnetic"}, "notes_on_the_results": {"notes": ["By Löwdin's projections, In1's p orbital along the axis of Vzz holds 0.95 electrons, and the two across it 0.79 each on average; In2's p orbital along the axis of Vzz holds 0.93 electrons, and the two across it 0.78 each on average. These counts move charge from anions to cations, so they compare only between sites with like neighbours, and to about 0.03 electron. In our tests an imbalance of under 0.2 electron followed the gradient poorly.", "At Zr1, Zr2, Zr3 and Co, a coarser mesh of k-points may change the gradient by up to a quarter, or by 0.04 × 10²¹ V/m² where it is small."]}, "run_times": {"this_property": ["r²SCAN single point with electric field gradients, 2 runs (22 atoms, spin-polarised): 3.2 min (450 k-points) and 3.8 min (200 k-points) on 16 vCPUs.", "r²SCAN single point (22 atoms, 200 k-points, spin-polarised): 1.7 min on 16 vCPUs (AMD EPYC).", "Together these used 2.3 vCPU-hours."]}}